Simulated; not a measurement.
{"property": "capture of carriers at a defect's level", "host": "zinc-blende InP", "formula": "InP", "space_group": "F-43m", "defect": "a vacancy of P", "symbol": "v_P", "level": "(0/-1)", "series": ["Capture at the levels of v_P in zinc-blende InP", "Capture at the (0/-1) level of v_P in zinc-blende InP, alone and with a neighbouring defect", "Capture at the (0/-1) level of defects on a site of P in zinc-blende InP", "Capture at the (0/-1) level of a vacancy on an anion's site, in several hosts"], "method": "Every value is calculated by DFT, and not measured, in our plane-wave PAW DFT code. Each is under its method's name: the screened hybrid HSE06; DD-r²SCAN, which is r²SCAN with a share of 1/ε∞ = 0.103 of unscreened exact exchange; the middle-range hybrid HISS; or plain r²SCAN, whose gap is too narrow. The cell has 216 sites, on r²SCAN's lattice, with one mean-value k-point and smooth cutoffs centred on 300 eV (HSE06 and HISS) and 360 eV (DD-r²SCAN and r²SCAN). Each charge's start came from a search of many sites, shapes and spins in r²SCAN and HSE06, on an earlier build. HSE06 relaxed those starts. To find two states that a downhill path joins, one charge's structure is then given the other charge and relaxed. Each method relaxed both states at those spins, and followed each along the line through the minima, with closed shells kept unpolarised. Lower electronic states were searched for at both minima's structures, and not at the other points. The points take a looser SCF tolerance than the default, which moved a test's energy by under 0.2 meV. Where the carrier leaves its orbital on the defect, the difference of the two curves is extended as a straight line. Levels have Kumagai and Oba's correction (Phys. Rev. B 89, 195205), and count from that method's own band edges. The ions beyond the cell are added, as a second vibration that a point charge displaces, to the relaxation energies, Huang–Rhys factors, light, barriers and cross-sections. Cross-sections follow Alkauskas, Yan and Van de Walle (Phys. Rev. B 90, 075202), on each method's anharmonic curves. All take HSE06's electron–phonon coupling with the bands within 26 meV of the edge, uncorrected for the cell's charge, and a point charge's Sommerfeld factor at HSE06's harmonic mean mass. That analysis is by our own code. There is no spin–orbit coupling, dispersion term, vibrational entropy or narrowing of the gap by vibrations.", "lab_check": {"result": "This kind missed most of the marks that were set before it was compared with measurements. Only its levels passed. The figures are HSE06's, mostly for Si, Ge and GaN, and no gate oxide or silicon nitride was checked.", "levels": "Passed in HSE06 and DD-r²SCAN, and missed in the other two. 55 of 57 were found, and missed by 0.13 eV on average (10% of the gap), and by up to 0.67. DD-r²SCAN's missed by 0.13, HISS's by 0.18 and r²SCAN's by 0.28. Differences within a host missed by 0.14 eV, which is 90% of their mean size, though those over 0.2 eV had the right sign in 93% of pairs. The only three in oxides (Ga₂O₃ and ZnO) were all about 0.4 eV too shallow (34 to 71% of their depth). HSE06's gaps of GaN and AlN are 8% too narrow, and the other hybrids' 5 to 16% too wide. Oxides' gaps may be further off.", "relaxation_energies": "Missed. 20 were too large by 0.17 eV on average (53% of the measured mean), as an offset and not a factor, and the other hybrids' were larger still. In GaN about 0.07 eV of that comes from how the measured ones are defined. Changes within a host were good to 28%, and those over 0.1 eV had the right sign in 96% of pairs. Ten phonon energies were 37% too low, largely as they leave out the ions beyond the cell.", "light": "Missed. All 16 energies were too low, by 0.45 eV on average (17%; DD-r²SCAN's missed by 12% and HISS's by 11%) and by up to 1.3 in ZnO, though changes over 0.2 eV within a host all had the right sign. Ten widths in GaN were within 11% on average, but their order was unreliable.", "cross_sections": "Missed badly. 30 of 44 got a value. The 16 that release under three times their relaxation energy were off by a median factor of 10, and by up to 10⁵. The other 14 were off by a median factor of about 6,000, and by up to 10¹⁰ or more, nearly all too low, as were all 7 at attractive centres.", "barriers": "Missed. The cross-sections' own had a value for only 11, which missed by 0.02 eV on average, or as much as their size. Of the 16 classical barriers on the curves, 8 were under 0.1 eV, and the rest were 0.12 to 2.3 eV. So a high barrier or a small cross-section here doesn't show that the real capture is slow."}, "known_error": "A random sample, of 69 levels of 25 defects, was repeated in HSE06 in a cell about twice as large, at one k-point. In gaps over 2 eV the levels moved by 0.3% of the gap on average, the relaxation energies by 1.5% of their mean and the barriers by 5% of theirs. In narrower gaps those were 1.3%, 7% and 27%, the last mostly in a few cases. Cross-sections typically moved under twofold, but at worst by over 10⁵ (in Ge). By the later, fuller set of those repeats, about one in nine distances between the minima, and one in seven Huang–Rhys factors, moved by 10% or more. Searching 26 crossings in all coordinates changed their barriers by about 20% of their mean, and lowered 5 by over 0.1 eV. In a small cell, VASP's HSE06 repeated 172 sums of the two relaxation energies to 0.3% of their mean in the wider gaps, and to 0.5% in the narrower. In one more it ended in another electronic state, and was 55% higher. A barrier that rests on an extended curve is rough. Searching 61 defects again, with three times the random moves, found a lower state at 7 of their 183 stable charges (4%).", "definitions": "Q is the mass-weighted distance along the straight line from the higher charge's minimum (x = 0) to the lower's (x = 1). A charge's relaxation energy is its energy at the other's structure above its own minimum. Its phonon energy is from the cell's curvature along Q about that minimum, and its Huang–Rhys factor counts the phonons in its relaxation. A barrier on the curves is the least classical energy at which the two states meet, with the carrier at its band's edge. Tunnelling or a crossing off the line can make a real activation energy far lower, and a repulsive centre's field adds to it. Marcus's is (released − λ)²/4λ, for the mean relaxation energy λ, where the two are within twofold. A capture is inverted if it releases more than the final charge's relaxation energy. Light's energies are vertical ones, between the level and that band's edge. They're given where they lie in the gap and both charges keep the carrier on the defect, and don't show that it glows. A width is at half height, for a Gaussian. It takes one vibration along the line for all those in the cell, and so is narrower than they would give wherever soft and stiff ones both take part. A cross-section is for direct capture by many phonons alone, into one final structure, and is the coefficient over √(3kT/m), with the density-of-states mass. It leaves out capture through excited or hydrogen-like states, other vibrations, Auger capture and light, so a real one can be far larger. The carrier is taken to be in its band, though many oxides trap holes by themselves. A host's atom between the sites, with an empty site beside it, has sometimes just swung aside by about 1 Å, with its bonds whole. A small v is a vacancy.", "notes_with_values_in_HSE06_unless_they_name_another_method": ["Some of these results are doubtful; see the notes after them."], "band_gap_eV": {"HSE06": 1.35, "DD-r²SCAN": 1.48, "HISS": 1.73, "r²SCAN": 1.03}, "level_above_valence_band_eV": {"HSE06": 0.95, "DD-r²SCAN": 0.96, "HISS": 1.19, "r²SCAN": 0.69}, "distance_between_the_minima_u½Å": {"HSE06": 5.88, "DD-r²SCAN": 5.8, "HISS": 6.48, "r²SCAN": 5.48}, "longest_move_of_an_atom_Å": {"HSE06": 0.24, "DD-r²SCAN": 0.24, "HISS": 0.27, "r²SCAN": 0.22}, "part_of_each_relaxation_energy_from_ions_beyond_the_cell_eV": 0.03, "states": [{"charge": 0, "net_spin_μB": 1, "structure_in_HSE06": "A 4-fold site of P is empty.", "relaxation_energy_eV": {"HSE06": 0.37, "DD-r²SCAN": 0.36, "HISS": 0.46, "r²SCAN": 0.3}, "phonon_energy_meV": {"HSE06": 9, "DD-r²SCAN": 9, "HISS": 9, "r²SCAN": 8}, "Huang_Rhys_factor": {"HSE06": 40.0, "DD-r²SCAN": 39.0, "HISS": 50.0, "r²SCAN": 33.0}}, {"charge": -1, "net_spin_μB": 0, "structure_in_HSE06": "A 4-fold site of P is empty. Of the host's other atoms, these have drawn together: In–In from 4.18 to 3.10 Å and In–In from 4.18 to 3.09 Å.", "relaxation_energy_eV": {"HSE06": 0.45, "DD-r²SCAN": 0.44, "HISS": 0.53, "r²SCAN": 0.39}, "phonon_energy_meV": {"HSE06": 12, "DD-r²SCAN": 12, "HISS": 12, "r²SCAN": 12}, "Huang_Rhys_factor": {"HSE06": 36.0, "DD-r²SCAN": 36.0, "HISS": 42.0, "r²SCAN": 32.0}}], "electron_capture": {"reaction": "v_P(0) + e⁻ → v_P(-1)", "centre": "neutral", "energy_released_eV": {"HSE06": 0.4, "DD-r²SCAN": 0.52, "HISS": 0.54, "r²SCAN": 0.34}, "barrier_on_the_curves_eV": {"HSE06": 0.0, "DD-r²SCAN": 0.0, "HISS": 0.0, "r²SCAN": 0.0}, "Marcus's_barrier_eV": {"HSE06": 0.0, "DD-r²SCAN": 0.01, "HISS": 0.0, "r²SCAN": 0.0}, "emitted_light_eV": {"DD-r²SCAN": 0.08}, "absorbed_light_that_frees_the_carrier_eV": {"HSE06": 0.77, "DD-r²SCAN": 0.88, "HISS": 1.0, "r²SCAN": 0.64}, "doubts_on_the_cross_section": "The coupling along the line is very weak, as it is where symmetry forbids it, so other vibrations, or a band just past the edge, may carry the capture.", "direct_multiphonon_cross_section_at_300_K_cm²": {"HSE06": 2.3e-17, "DD-r²SCAN": 2.8e-17, "HISS": 3.2e-17, "r²SCAN": 1.9e-17}, "its_range_among_the_hybrids_in_decades": 0.1, "in_HSE06": {"coupling_eV_per_u½Å": 0.0005, "coupling_taken_at": "v_P(-1)", "Sommerfeld_factor_at_300_K": 1.0, "coefficient_at_300_K_cm³_per_s": 9.4e-10, "cross_section_cm²": {"150 K": 4.4e-17, "450 K": 1.5e-17}, "its_activation_energy_near_300_K_eV": -0.02}}, "hole_capture": {"reaction": "v_P(-1) + h⁺ → v_P(0)", "centre": "attractive", "energy_released_eV": {"HSE06": 0.95, "DD-r²SCAN": 0.96, "HISS": 1.19, "r²SCAN": 0.69}, "barrier_rests_on_an_extended_curve_in": "HSE06, DD-r²SCAN, HISS and r²SCAN", "barrier_on_the_curves_eV": {"HSE06": "0.4 to 0.6, by where the extension begins", "DD-r²SCAN": 0.44, "HISS": 0.7, "r²SCAN": 0.22}, "Marcus's_barrier_eV": {"HSE06": 0.18, "DD-r²SCAN": 0.19, "HISS": 0.24, "r²SCAN": 0.09}, "emitted_light_eV": {"HSE06": 0.58, "DD-r²SCAN": 0.6, "HISS": 0.73, "r²SCAN": 0.39}, "its_width_at_0_K_eV": {"HSE06": 0.15, "DD-r²SCAN": 0.15, "HISS": 0.16, "r²SCAN": 0.13}, "absorbed_light_that_frees_the_carrier_eV": {"DD-r²SCAN": 1.4, "HISS": 1.71}, "doubts_on_the_cross_section": "An attractive centre often captures much faster through its hydrogen-like states.", "direct_multiphonon_cross_section_at_300_K_cm²": {"DD-r²SCAN": 6.1e-19, "HISS": 3.8e-21, "r²SCAN": 2.8e-16}, "its_range_among_the_hybrids_in_decades": 2.2, "in_HSE06": {"coupling_eV_per_u½Å": 0.0081, "coupling_taken_at": "v_P(0)", "Sommerfeld_factor_at_300_K": 5.4}}, "agreement_between_methods": {"the_level_lies": {"in the gap's upper half": "HSE06, DD-r²SCAN, HISS and r²SCAN"}, "the_lower_barrier_on_the_curves_is": {"the electron's": "DD-r²SCAN, HISS and r²SCAN"}, "the_electron's_capture_is": {"not inverted": "HSE06 and r²SCAN", "inverted": "DD-r²SCAN and HISS"}, "the_hole's_capture_is": {"inverted": "HSE06, DD-r²SCAN, HISS and r²SCAN"}, "range_of_λ_among_the_hybrids_as_percent_of_its_mean": 21}, "atoms_in_HSE06": {"orbital_that_takes_the_carrier": "By Löwdin's projections at x = 0.5 and one k-point, which can make like atoms differ, it has 14% on In2 (mostly p), 12% on In3 (mostly p), 12% on In4 (mostly p) and 11% on In1 (mostly p), and 7% on the half of the atoms that is furthest from the defect.", "bonds_and_near_distances_that_change_most_Å_from_0_to_-1": ["In3–In4 3.542 → 3.097", "In2–In1 3.515 → 3.089", "In1–P2 2.648 → 2.763", "In4–P4 2.646 → 2.759", "In3–P3 2.647 → 2.759", "P1–In2 2.655 → 2.760", "In2–In4 3.921 → 3.870", "In3–In2 3.915 → 3.870", "In4–In1 3.895 → 3.854"], "shortest_distances_between_a_vacancy's_neighbours_Å": ["In–In 3.52 → 3.09 (4.18 in the perfect crystal)", "In–In 3.54 → 3.10 (4.18 in the perfect crystal)", "In–In 3.89 → 3.85 (4.18 in the perfect crystal)", "In–In 3.90 → 3.85 (4.18 in the perfect crystal)", "In–In 3.92 → 3.87 (4.18 in the perfect crystal)", "In–In 3.92 → 3.87 (4.18 in the perfect crystal)"], "columns": "atom | place at x = 0, in Å from the defect's middle | move to x = 1, in Å | moments at x = 0 and 1, in μB | Bader charges likewise", "nearest_atoms": ["In1 | 1.49 1.24 -1.24 | 0.10 -0.15 0.15 | 0.10 0.00 | 0.72 0.69", "In2 | 1.51 -1.24 1.24 | 0.09 0.15 -0.15 | 0.15 0.00 | 0.70 0.68", "In3 | -1.50 1.26 1.24 | -0.09 -0.16 -0.15 | 0.12 0.00 | 0.71 0.68", "In4 | -1.50 -1.25 -1.26 | -0.09 0.16 0.16 | 0.12 0.00 | 0.71 0.68", "P1 | 0.06 -2.81 2.81 | 0.04 0.08 -0.08 | 0.00 0.00 | -0.97 -0.97", "P2 | 0.06 2.81 -2.81 | 0.05 -0.08 0.08 | -0.01 0.00 | -0.98 -0.98", "P3 | -0.05 2.82 2.82 | -0.05 -0.08 -0.08 | 0.00 0.00 | -0.97 -0.97", "P4 | -0.05 -2.82 -2.82 | -0.05 0.08 0.08 | 0.00 0.00 | -0.97 -0.97"]}, "curves_in_HSE06": {"columns": "x | Q in u½Å | the cell's energy in eV above its own minimum, of v_P(0) | of v_P(-1). Brackets mark a point that the curve leaves out, as one charge's electrons are changing their state there or before it, and a dash one that wasn't obtained.", "points": ["-3.12 | -18.34 | (2.613) | –", "-2.73 | -16.04 | (1.811) | –", "-1.60 | -9.42 | (0.466) | (1.462)", "-0.67 | -3.92 | 0.116 | 0.936", "0.00 | 0.00 | 0.000 | 0.419", "0.25 | 1.47 | 0.019 | 0.255", "0.50 | 2.94 | 0.080 | 0.123", "0.75 | 4.41 | 0.185 | 0.033", "1.00 | 5.88 | 0.343 | 0.000", "1.52 | 8.96 | (0.874) | 0.194", "1.89 | 11.12 | (1.471) | 0.654", "2.23 | 13.12 | – | 1.460", "2.54 | 14.95 | – | 2.673"]}, "host_crystal": {"primitive_cell_Å": ["2.9534 -2.9534 0.0000", "-2.9534 0.0000 -2.9533", "2.9534 2.9534 0.0000"], "supercell_matrix": [[-3, -6, -3], [-3, 0, 3], [-3, 0, -3]], "nearest_image_Å": 17.7, "means_over_directions_in_r²SCAN": {"optical_permittivity": 9.74, "static_permittivity": 12.7, "mean_longitudinal_optical_phonon_meV": 42}, "masses_of_one_band_and_valley_in_HSE06": {"electron": {"density_of_states": 0.081, "harmonic_mean": 0.081}, "hole": {"density_of_states": 0.68, "harmonic_mean": 0.17}}}, "notes_on_the_results": {"notes_with_values_in_HSE06_unless_they_name_another_method": ["v_P(0) is never the lowest charge (a negative U), by at least 0.14 eV: +1 and -1 are equal at 1.08 eV from the valence band's edge.", "In HSE06 the range of the hole's barrier includes an extension from a point at which two orbitals seem to mix, which tends to be too high.", "In this host bonds that should be equal can come out slightly unequal. "]}, "run_times": ["HSE06 relaxation and search for lower electronic states in our DFT code, 3 runs (215 atoms): 30 to 42 s each on one H200.", "HSE06 in our DFT code: both charges' relaxations, the points of both curves, and the searches for lower electronic states (215 atoms): 254 s on one H200.", "HSE06 relaxation of the perfect supercell, and band edges in the primitive cell, in our DFT code (216 atoms): 16 s on one H200.", "HSE06 electron–phonon couplings with the band edges in our DFT code (215 atoms): 209 s on one H200.", "DD-r²SCAN in our DFT code: both charges' relaxations, the points of both curves, and the searches for lower electronic states (215 atoms): 325 s on one H200.", "DD-r²SCAN relaxation of the perfect supercell, and band edges in the primitive cell, in our DFT code (216 atoms): 21 s on one H200.", "HISS in our DFT code: both charges' relaxations, the points of both curves, and the searches for lower electronic states (215 atoms): 327 s on one H200.", "HISS relaxation of the perfect supercell, and band edges in the primitive cell, in our DFT code (216 atoms): 27 s on one H200.", "r²SCAN in our DFT code: both charges' relaxations, the points of both curves, and the searches for lower electronic states (215 atoms): 1,747 s on 32 vCPUs (AMD EPYC).", "r²SCAN relaxation of the perfect supercell, and band edges in the primitive cell, in our DFT code (216 atoms): 27 s on 32 vCPUs (AMD EPYC)."]}